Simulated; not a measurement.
{"formula": "K2HfH6", "space_group": "P-62m", "property": "point defect", "of": {"defect": "K on Hf's site"}, "method": {"name": "r²SCAN supercell at one k-point, searched from several starting structures in PBEsol, corrected for its size, and set against HSE06's band edges", "program": "VASP 6.6.1, with our DFT code for the band edges and the permittivity, and pydefect 0.10.1 for the correction"}, "notes": ["Charges from +3 to −3 were calculated, in a supercell of 81 atoms whose images lie 9.8 Å apart. There, at one mean-value k-point, away from Γ, VASP relaxed 25 defect structures with PBEsol, and then, with r²SCAN, the best at each charge that the defect held. A relaxation stops, often at its first step in the second functional, once it is predicted to gain under 4 meV more in the first or 8 meV in the second, and that gain is counted. One that runs out of steps may have up to 50 meV left. The size correction (after Kumagai and Oba) uses a static permittivity of 5.9 to 8.9 by axis.", "The band edges are HSE06's, by our DFT code, 4.9 eV apart. Aligned by the mean electrostatic potential, HSE06's valence-band top lies 0.40 eV below r²SCAN's, and its conduction-band bottom 0.26 eV above r²SCAN's, whose gap is 4.23 eV with the supercell's settings. These values leave out spin–orbit coupling, which narrows the ground state's gap by 0.10 eV. Unless it is said below, a deep level stays put while those edges move, so its depth changes by that edge's shift.", "The remaining notes are on the crystal's structure and ground state.", "The gap in r²SCAN is typically 20 to 30% too narrow, by our tests."], "caution": "Some of these results are doubtful; see the notes after them.", "values": {"stable_charges": null, "transition_levels": null, "formation_energy_with_fermi_level_at_valence_band_top_eV": null, "formation_energy_with_fermi_level_in_mid_gap_eV": null}, "structure": {"cell": {"a": 6.318, "c": 3.257}, "sites": [["K", "2c", "1/3", "2/3", 0], ["Hf", "1b", 0, 0, 0.5], ["H", "3f", 0.1972, 0, 0], ["H", "3g", 0.6916, 0, 0.5]], "relaxed_in": "r²SCAN", "starting_structure": "a guess, made by putting other elements into another crystal's structure, and relaxing or resizing it with learned potentials"}, "ground_state": {"method": "r²SCAN", "program": "our DFT code", "energy_above_hull_meV_per_atom": 0, "magnetic_order": "none"}, "notes_on_the_results": {"notes": ["The defect's levels aren't settled, since at a charge of +3 the whole cell rearranged. Started from the same rearrangement, the perfect supercell gains nothing that matters in PBEsol, so the rearrangement is the defect's own, and reaches too far for this cell.", "The study goes on without counting those runs of the defect, so none of the numbers below is settled. As the Fermi level rises through the gap, the defect's charge goes from +3 to +1, then −1, then −3. (+3/+1) lies 1.17 eV above the valence-band top and 3.71 eV below the conduction-band bottom. It takes more than one electron at once (negative U), and there the charge +2 lies 0.22 eV higher. (+1/−1) lies 2.97 eV above the valence-band top and 1.92 eV below the conduction-band bottom. It takes more than one electron at once (negative U), and there the charge 0 lies 0.52 eV higher. (−1/−3) lies 4.04 eV above the valence-band top and 0.85 eV below the conduction-band bottom. It takes more than one electron at once (negative U), and there the charge −2 lies 0.88 eV higher.", "At a charge of −3, it has 9 H at 2.54 to 2.75 Å, where Hf had 9 H at 1.95 to 2.05 Å, and 3 H atoms have moved 0.8 Å away from the defect's site. At a charge of −1, it has 9 H at 2.27 to 2.70 Å, where Hf had 9 H at 1.95 to 2.05 Å, and lies 0.4 Å off the site, and one H atom has moved 3.9 Å off its site. At a charge of +1, it has 9 H at 2.44 to 2.70 Å, where Hf had 9 H at 1.95 to 2.05 Å, and lies 1.0 Å off the site, and 2 H atoms have moved 2.1 to 2.3 Å off their sites, and two H have formed a bond of 0.78 Å. At a charge of +3, it has 7 H at 2.37 to 2.87 Å, where Hf had 9 H at 1.95 to 2.05 Å (of which 4 H are now 2.92 to 5.37 Å away), and lies 0.6 Å off the site, and one H atom has moved 3.6 Å away from the defect's site, and two H have formed a bond of 0.82 Å.", "Formation energy, not settled: 4.58 eV with the Fermi level in mid-gap (−0.21 eV at the valence-band top and 1.50 eV at the conduction-band bottom), with chemical potentials, counted from the elements at 0 K, of −0.02 eV for K and −0.47 eV for Hf, in equilibrium with solid KH from the Materials Project and solid HfH₂ from the Materials Project. By these energies the crystal can't form from H₂ at 1000 K and 1 bar (−0.71 eV for H), so the growth that needs the least of that gas is taken, whether or not it is the best. Where the energy is below zero, the defect would form until it had moved the Fermi level.", "At a charge of +3 the defect can capture an electron from the conduction-band bottom, which frees 3.50 eV. Its luminescence isn't settled, since its levels aren't, so these numbers are only for information. The atoms then rearrange, by 15.6 amu^½ Å in mass-weighted distance, and give 1.61 eV to phonons, so the emission peaks at 1.88 eV. An atom moves by 1.5 Å or more, so that distance is too long if a like site lies nearer. By the forces that set off that motion, the phonons' mean energy is 64 meV, and so the Huang–Rhys factor is 25. That makes the band 0.75 eV wide at half its height in the cold, and 0.82 eV at 300 K. The two states' parabolas cross 0.55 eV up, which is the classical barrier to capture without light. Any error in HSE06's gap passes into these energies. This capture is at the level (+3/+2), 1.39 eV above the valence-band top and 3.50 eV below the conduction-band bottom. That isn't among the levels above, since the state at a charge of +2 misses being stable by 0.22 eV where it comes nearest. In that state, with one unpaired electron and 49% of the atoms' spin on one H and two Hf, it has 9 H at 2.49 to 2.98 Å, where Hf had 9 H at 1.95 to 2.05 Å (of which 1 H is now 4.44 Å away), and lies 0.9 Å off the site, and one H atom has moved 3.2 Å off its site, and two H have formed a bond of 0.76 Å.", "At a charge of +3, +2 and +1 at least one starting structure didn't settle, or rearranged the whole cell, and is left out.", "These further numbers aren't settled. Another state at a charge of +3 isn't counted, since the whole cell rearranged. If it is counted, then by r²SCAN's own states, at +3, +2, +1, 0, −1, −2 and −3, (+3/+1) lies 1.52 eV above the valence-band top.", "This K has no valence electron left to give once the defect's charge is −3, so at −1, +1 and +3 the further holes are on the host's atoms. Only the nearest neighbours are listed, so longer bonds may be left out."], "on_the_method": {"known_error": "This sort of defect wasn't checked systematically, but donors' levels deeper than 0.1 eV were 0.4 eV from measured ones on average, and anion vacancies' 0.6 eV; formation energies were 0.5 eV off for Schottky and Frenkel pairs, nearly all in halides, and a like calculation of neutral oxygen vacancies was 0.8 eV off."}}, "run_times": {"this_property": ["Our DFT code, r²SCAN single point (9 atoms, 112 k-points): 7 s on 4 vCPUs (Intel Xeon).", "Our DFT code, HSE06 single point with band energies (9 atoms, 54 k-points, bands at 4 k-points): 17 s on 16 vCPUs (Intel Xeon).", "Our DFT code, r²SCAN single point with band energies (9 atoms, 225 k-points, bands at 4 k-points): 13 s on 4 vCPUs (Intel Xeon).", "Our DFT code, r²SCAN DFPT Γ-point phonons, permittivity and Born charges with their ground state (9 atoms, 112 k-points, further k-points of its own for the field's response): 12 s on 16 vCPUs (Intel Xeon).", "pydefect, finite-size charge corrections, 34 runs: 2 to 4 s each on 4 vCPUs, summing to 90 s.", "Its runs, timed or not, include those on the perfect crystal, and any on an element, but not those behind its hull of competing phases."]}}